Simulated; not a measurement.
{"formula": "Ba2CaF6", "space_group": "Immm", "property": "surface energy and band edges", "of": {"face": "(0 1 3)", "termination": "F, with 2 F at 0.28 Å beneath it as cut"}, "method": {"name": "r²SCAN on a slab, with HSE06 for the band edges that are marked so", "program": "dft", "known_error": "In our tests on ten faces, ionisation energies were on average 0.4 eV off in HSE06 and 0.8 in r²SCAN, and up to 1.1 and 1.7 too low (MgO), and seven faces' affinities 0.3 and 0.4 eV off on average, and up to 0.9 and 1.2; the surface energy is untested."}, "notes": ["The band edges are the crystal's own, and leave out the face's states in the gap.", "The cut breaks 8.7 Ba–F (2.63 to 2.69 Å) and 4.3 Ca–F (2.38 Å) bonds per nm², for the two new faces together.", "The slab is bare and stoichiometric. A learned potential (PET-OMat) chose its cut and starting positions, from which r²SCAN relaxed it, with its middle held. A reconstruction may have been missed.", "The remaining notes are on the crystal's structure and ground state.", "The gap of a halide in r²SCAN is typically 25 to 35% too narrow, by our tests."], "caution": "Some of these results are doubtful; see the notes after them.", "structure": {"cell": {"a": 4.219, "b": 5.993, "c": 12.493}, "sites": [["Ba", "4i", 0, 0, 0.3368], ["Ca", "2a", 0, 0, 0], ["F", "4h", 0, 0.278, 0.5], ["F", "8l", 0, 0.2347, 0.1536]], "relaxed_in": "r²SCAN", "starting_structure": "a calculated one from the Alexandria database", "slab": {"atoms": 54, "thickness_A": 20.5, "surface_cell": {"a": 4.22, "b": 11.15, "gamma": 79.1}}}, "values": {"surface_energy_J_per_m2": 0.37, "ionisation_energy_eV": 7.82, "electron_affinity_eV": 0.53, "ionisation_energy_hse06_eV": 8.84, "electron_affinity_hse06_eV": 0.19, "gap_at_face_eV": 6.73, "filled_surface_states_above_valence_top_eV": 0.39, "empty_surface_states_below_conduction_bottom_eV": 0.17, "tensile_surface_stress_averaged_over_directions_N_per_m": 1.1, "outer_atoms_move_out_from_slab_middle_A": {"F": -0.1}}, "ground_state": {"method": "r²SCAN", "program": "dft", "energy_above_hull_meV_per_atom": 43, "magnetic_order": "none"}, "notes_on_the_results": {"notes": ["The lowest of the face's empty states lies only 0.70 eV under the vacuum level, and so may reach well outside the face.", "The gap is wider than any in our tests, so the band edges may be off by more than in those."]}, "run_times": {"this_property": ["The learned potential PET-OMat, first guess at the structure, which DFT may not use (9 atoms): 13 s on 4 vCPUs (AMD EPYC).", "The learned potential PET-OMat, screening and relaxations of candidate slabs, 3 runs (at most 128 atoms): from 57 s (1 face) to 4.4 min (14 faces) on 16 vCPUs (Intel Xeon), summing to 6.4 min.", "r²SCAN relaxation in a fixed cell, 8 runs (cell with vacuum): from 10 s (27 atoms, 12 k-points, 4 steps) to 41 s (72 atoms, 8 k-points, 4 steps) on 16 vCPUs (AMD EPYC), summing to 3.1 min.", "r²SCAN single point, 10 runs: from 7 s (9 atoms, 80 k-points) to 41 s (36 atoms, 20 k-points, cell with vacuum) on 4 vCPUs, summing to 3.3 min.", "r²SCAN single point, 6 runs (cell with vacuum): from 9 s (36 atoms, 10 k-points) to 53 s (72 atoms, 10 k-points) on 16 vCPUs, summing to 2.4 min.", "r²SCAN single point with band energies, 4 runs (cell with vacuum): from 33 s (45 atoms, 9 k-points, bands at 13 k-points) to 73 s (72 atoms, 10 k-points, bands at 21 k-points) on 16 vCPUs (AMD EPYC), summing to 3.3 min.", "r²SCAN single point with band energies (9 atoms, 48 k-points, bands at 1 k-point): 6 s on 4 vCPUs (AMD EPYC).", "HSE06 single point with band energies (9 atoms, 48 k-points, bands at 5 k-points): 9 s on 16 vCPUs (AMD EPYC).", "HSE06 single point, 4 runs (cell with vacuum): from 15 s (27 atoms, 9 k-points) to 87 s (36 atoms, 9 k-points) on 16 vCPUs, summing to 3.4 min.", "Together these used 5.2 vCPU-hours.", "These runs were for 4 cuts of its faces together."]}}